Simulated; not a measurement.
{"capacitor": "A film of polar (Pca2₁) Hf₀.₅Zr₀.₅O₂ (001), 8 cation planes thick, at the polar bulk's lattice, between Mo(110) electrodes, with Al in place of all the outermost cations and 1/2 O removed for each outermost cation at the top face", "model": "It's a periodic stack at 0 K, which starts as one domain with abrupt, coherent interfaces, though the search may move their outermost anions. One slab of the electrode joins the film's top to the next image's bottom, which shorts the capacitor. The cell's area is 79.2 Å², each plane has 6 of the film's cations, and the electrodes are strained onto it. The alloy is one ordered arrangement, with the same composition in every layer, so its gap can differ from a random alloy's. Unless a change is named, the film starts stoichiometric, with each face ending in half of a plane of O, one for each outermost cation. Polarisation is counted from the cubic fluorite's, with every O kept between its two planes of cations.", "method": "Plane-wave PAW DFT in VASP 6.6.1 at 520 eV, with 2 irreducible k-points, Gaussian smearing of 0.15 eV and no spin. For each face the learned potential PET-MAD proposed structures, from a basin-hopping search of the registry and the outermost atoms' places, at one orientation of the electrode. Where it found several low ones, they were ranked by three DFT steps each, in a film of 6 cation planes whose middle was held as in the bulk. The whole stack's atoms and its third cell vector were then relaxed in r²SCAN+rVV10, with PET-MAD proposing the steps. Every other method is a single point on that structure. A barrier is the distance from the Fermi level to the film's band edge, extrapolated to its outermost cations along the straight line of the electrostatic potential at its middle's atoms, whose slope is the field. In a polar (001) fluorite that line is fitted with a tail from each face, which falls to 31% a plane, so its field is the one that the middle would have without the faces' distortions. r²SCAN+rVV10's edges are those of a crystal that repeats the film's middle, on a Γ-centred mesh and without spin–orbit coupling. Each other method's edges are those, moved by its difference from r²SCAN+rVV10 in the bulk. r²SCAN+rVV10, PBEsol, LDA and RPBE, whose gaps are too small, are each self-consistent in the whole stack, as is TASK, whose gap is wider. The values with HSE06's edges keep r²SCAN+rVV10's potential and Fermi level in the stack. The polarisation is the Berry phase of the crystal that repeats the middle, and the displacement field adds the electrons' response to the film's field, by PBEsol's optical permittivity. A layer's offset is null where it lacks a fifth or more of the bulk's anions. A contact is a pair within 1.2 times the sum of its covalent radii, and isn't a bond where anions lie between two metals.", "known_errors": "These ideal interfaces miss our marks against measured ones, which are rough, oxidised and full of defects. Our 52 barriers with HSE06's edges are a mean of 0.6 eV (28%) off, counting three that we couldn't calculate as wholly wrong, and their changes between electrodes 0.47 eV (94%), with 71% of signs right. In GaN the Fermi level always came out too near the valence band, by up to 1.2 eV. In our own tests, HSE06 in the whole stack differed from its edges alone by a mean of 0.15 eV, and by up to 0.7 (25%). An electrode twice as thick moved two stacks' barriers by up to 0.07 eV (3%), and Quantum ESPRESSO matched VASP's PBEsol barriers to a mean of 0.01 eV (under 1%). The barriers' changes on switching also miss our mark. Eight are a mean of 0.7 eV (130%) from measured ones, which is worse than guessing no change. SrRuO₃'s screening length on BaTiO₃ is 2.1 and 3.4 times two measured ones. An electrode twice as thick moved two stacks' changes by 0.05 eV (14 and 10%). The four built-in voltages that we checked against measurements were a mean of 1.3 V (about 190%) off, and two had the wrong sign. These energies have no measured values to be checked against. Faces of nearly the same energy can have very different barriers, and the search can miss a lower one. Between HfO₂, Hf₀.₅Zr₀.₅O₂ and ZrO₂ on one electrode, beyond the usual shift between those films, 30% of the barriers differed by over 0.25 eV (14% of their mean), and the worst by 2.5 eV, which can reverse the change on switching. So such a difference may come from the face that was found, and not from the film or electrode.", "numerical_checks": {"polarised_upwards": "The relaxation took 5 DFT points, and left a largest force of 0.023 eV/Å. With the faces' tails fitted, r²SCAN+rVV10's voltage across the film, as the top's barrier less the bottom's, is -0.51 V, where a plain line gives -0.61. A single point with spin ended with no moment over 0.05 µB. A finer k-mesh moves PBEsol's barriers by up to 0.028 eV (0.7% of its gap), and the voltage across the film from -0.442 to -0.428 V (by 3%).", "polarised_downwards": "The relaxation took 8 DFT points, and left a largest force of 0.020 eV/Å. With the faces' tails fitted, r²SCAN+rVV10's voltage across the film, as the top's barrier less the bottom's, is 1.14 V, where a plain line gives 1.22. A single point with spin ended with no moment over 0.05 µB. A finer k-mesh moves PBEsol's barriers by up to 0.011 eV (0.3% of its gap), and the voltage across the film from 1.113 to 1.095 V (by 2%)."}, "the_film's_bulk": {"lattice": "stress-free", "atoms_in_its_cell": 12, "that_cell's_r²SCAN+rVV10_edges_A": [5.245, 5.035, 5.057], "angles_deg": [90.0, 90.0, 90.0], "gaps_eV": {"r²SCAN+rVV10": 4.59, "PBEsol": 4.03, "LDA": 3.97, "RPBE": 4.14, "TASK": 5.33, "HSE06": 5.75}, "the_polar_phase's_r²SCAN+rVV10_polarisation_across_the_film_uC_per_cm2": 54.7, "its_PBEsol_optical_permittivity": 5.22}, "the_electrodes": {"crystal": "bcc Mo", "face": "Mo(110)", "r²SCAN+rVV10_bulk_a_b_c_A": [3.14, 3.14, 3.14], "principal_strains_to_fit_the_film_percent": [2.6, 0.7], "atomic_planes": 5, "atoms_in_its_first_plane": {"Mo": 11}}, "on_switching": {"about": "Each polarity has its own lowest interfaces, so these include any change in their bonding or registry, which a real electrode may not follow. The effective screening length is ε₀ times the barrier's change over the displacement field's, and is negative where that bonding outweighs the imperfect screening.", "the_bottom_electrode": {"electron_barrier_with_the_polarisation_pointing_away_less_towards_it_eV": {"r²SCAN+rVV10": -0.03, "PBEsol": -0.01, "LDA": -0.02, "RPBE": -0.02, "TASK": -0.04, "the_methods_agree_in_sign": "too close to tell", "PBEsol_on_a_finer_k-mesh": -0.01}, "r²SCAN+rVV10_effective_screening_length_A": -0.003}, "the_top_electrode": {"electron_barrier_with_the_polarisation_pointing_away_less_towards_it_eV": {"r²SCAN+rVV10": 1.68, "PBEsol": 1.57, "LDA": 1.55, "RPBE": 1.57, "TASK": 1.84, "the_methods_agree_in_sign": "yes", "PBEsol_on_a_finer_k-mesh": 1.53}, "r²SCAN+rVV10_effective_screening_length_A": 0.171}, "built-in_voltage_as_the_top's_electron_barrier_less_the_bottom's_interpolated_to_no_displacement_field_V": {"r²SCAN+rVV10": 0.4, "PBEsol": 0.41, "LDA": 0.4, "RPBE": 0.43, "TASK": 0.39, "the_methods_agree_in_sign": "yes"}, "mean_of_the_two_electron_barriers_upwards_less_downwards_eV": {"r²SCAN+rVV10": -0.85, "PBEsol": -0.79, "LDA": -0.78, "RPBE": -0.8, "TASK": -0.94, "the_methods_agree_in_sign": "yes"}, "energy_polarised_upwards_less_downwards_J_per_m2": {"r²SCAN+rVV10": -0.37, "PBEsol": -0.42, "LDA": -0.42, "RPBE": -0.31, "the_methods_agree_in_sign": "yes", "PBEsol_on_a_finer_k-mesh": -0.43}, "r²SCAN+rVV10_voltage_on_the_top_electrode_that_would_make_both_equally_stable_to_first_order_V": 0.43}, "what_the_change_does": {"about": "These are against the same capacitor with no change. The changed face was searched afresh, so they include any change in its reconstruction or registry, which can outweigh a small change's own effect.", "without_the_change": "It stays polar, with 98% of the bulk's polarisation across its middle.", "polarised_upwards": {"outcome": "It stays polar, with 90% of the bulk's polarisation across its middle.", "shift_of_the_top's_electron_barrier_eV": {"r²SCAN+rVV10": -0.49, "PBEsol": -0.42, "LDA": -0.43, "RPBE": -0.42, "TASK": -0.59, "the_methods_agree_in_sign": "yes"}}, "polarised_downwards": {"outcome": "It stays polar, with 77% of the bulk's polarisation across its middle.", "shift_of_the_top's_electron_barrier_eV": {"r²SCAN+rVV10": 1.11, "PBEsol": 1.07, "LDA": 1.05, "RPBE": 1.09, "TASK": 1.17, "the_methods_agree_in_sign": "yes"}}}, "polarised_upwards": {"outcome": "It stays polar, with 90% of the bulk's polarisation across its middle.", "between_the_outermost_cation_planes_A": 17.29, "barriers_at_the_bottom_and_top_eV": {"HSE06's edges on r²SCAN+rVV10's line-up": {"for_electrons": [1.93, 1.43], "for_holes": [3.81, 4.32]}, "r²SCAN+rVV10": {"for_electrons": [1.51, 1.0], "for_holes": [3.08, 3.58]}, "PBEsol": {"for_electrons": [1.28, 0.83], "for_holes": [2.74, 3.19]}, "LDA": {"for_electrons": [1.22, 0.78], "for_holes": [2.75, 3.19]}, "RPBE": {"for_electrons": [1.33, 0.91], "for_holes": [2.8, 3.22]}, "TASK": {"for_electrons": [1.81, 1.21], "for_holes": [3.51, 4.11]}, "PBEsol_on_a_finer_k-mesh": {"for_electrons": [1.29, 0.86], "for_holes": [2.73, 3.16]}}, "upward_field_in_the_film_MV_per_cm": {"r²SCAN+rVV10": -2.9, "PBEsol": -2.6, "LDA": -2.6, "RPBE": -2.5, "TASK": -3.5}, "r²SCAN+rVV10_in_the_middle": {"upward_polarisation_of_its_structure_at_no_field_uC_per_cm2": 49.2, "upward_displacement_field_uC_per_cm2": 47.8, "strain_across_the_film_percent": 0.1}, "r²SCAN+rVV10_cation_planes_from_the_bottom": {"height_A": [0.0, 2.5, 5.04, 7.58, 10.11, 12.64, 15.16, 17.29], "cations'_offset_above_their_layer's_anions_A": [null, 0.25, 0.26, 0.26, 0.27, 0.27, 0.26, null], "that_offset_in_the_bulk_A": [0.29, 0.29, 0.29, 0.29, 0.29, 0.29, 0.29, 0.29], "states_at_the_Fermi_level_per_eV_and_cation": [0.11, 0.0067, 0.00038, 3.9e-05, 0.00013, 0.0015, 0.016, 0.032], "nearest_phase_of_each_pair_of_neighbouring_layers": ["polar upwards", "polar upwards", "polar upwards", "polar upwards", "polar upwards", "polar upwards", "polar upwards, but distorted"], "cations'_mean_Bader_charge_e": [2.44, 2.67, 2.67, 2.67, 2.67, 2.67, 2.66, 2.03]}, "r²SCAN+rVV10_interfaces": {"bottom": {"outermost_cations_to_the_electrode's_first_plane_A": 2.77, "that_plane's_buckling_A": 0.28, "outermost_non-metals'_heights_beyond_those_cations_A": {"O": [1.12, 1.16, 1.19, 1.32, 1.33, 1.46]}, "contacts_from_the_film_to_the_electrode": [{"pair": "O–Mo", "per_nm2": 18.9, "shortest_and_mean_A": [2.07, 2.19]}, {"pair": "Zr–Mo", "per_nm2": 13.9, "shortest_and_mean_A": [2.93, 3.39]}, {"pair": "Hf–Mo", "per_nm2": 12.6, "shortest_and_mean_A": [2.94, 3.4]}], "Bader_charge_of_the_electrode's_nearer_half_e_per_nm2": 2.97, "outermost_non-metals'_mean_Bader_charges_e": {"O": -1.25}, "search": "PET-MAD relaxed 192 structures, and DFT tried 4. In J/m² over the chosen one they had 0.00, 0.04, 0.14, 0.15 in r²SCAN+rVV10, roughly, and 0.00, 0.05, 0.10, 0.11 on PET-MAD."}, "top": {"outermost_cations_to_the_electrode's_first_plane_A": 2.45, "that_plane's_buckling_A": 0.3, "outermost_non-metals'_heights_beyond_those_cations_A": {"O": [0.65, 1.08, 1.22]}, "contacts_from_the_film_to_the_electrode": [{"pair": "O–Mo", "per_nm2": 10.1, "shortest_and_mean_A": [2.1, 2.18]}, {"pair": "Al–Mo", "per_nm2": 17.7, "shortest_and_mean_A": [2.67, 2.93]}], "Bader_charge_of_the_electrode's_nearer_half_e_per_nm2": 0.48, "outermost_non-metals'_mean_Bader_charges_e": {"O": -1.4}, "search": "PET-MAD relaxed 192 structures, and DFT tried 4. In J/m² over the chosen one they had 0.00, 0.03, 0.11, 0.11 in r²SCAN+rVV10, roughly, and 0.00, 0.02, 0.06, 0.06 on PET-MAD."}}, "r²SCAN+rVV10_structure": {"formula": "O93Hf21Zr21Al6Mo55", "cell_A": [[5.245, 0.0, 0.0], [0.005, 15.105, 0.0], [-2.562, 4.848, 31.186]], "only_these_atoms_are_printed": "those from 0.7 Å inside the outermost cations' planes to 3.7 Å outside", "atoms_x_y_z_A": "Mo 3.40 13.17 -2.93; Mo 0.67 14.69 -2.92; Mo 2.09 6.37 -2.88; Mo 4.91 5.04 -2.83; Mo 3.87 10.62 -2.83; Mo 2.41 3.54 -2.72; Mo 1.52 9.33 -2.71; Mo 0.96 11.88 -2.70; Mo 2.98 0.81 -2.67; Mo 4.35 7.68 -2.66; Mo 5.17 2.13 -2.64; O 1.33 5.00 -1.46; O 4.13 3.72 -1.33; O 3.39 9.19 -1.32; O 0.71 13.46 -1.19; O 3.30 14.33 -1.16; O 0.63 8.33 -1.12; Hf 5.06 14.99 -0.05; Zr 2.44 7.66 -0.03; Zr 2.42 12.71 -0.03; Hf 5.08 10.00 -0.01; Zr 2.59 2.53 0.02; Hf 5.12 5.00 0.10; O 0.81 1.58 0.65; O 3.41 5.99 0.70; Al 0.37 7.65 17.15; Al 2.93 9.86 17.16; Al 5.24 2.74 17.30; Al 2.56 4.98 17.35; Al 2.85 14.95 17.38; Al 0.25 12.89 17.40; O 1.63 6.48 17.94; O 2.83 11.16 18.37; O 4.54 7.17 18.51; Mo 3.83 1.59 19.61; Mo 0.42 5.69 19.64; Mo 1.37 0.22 19.68; Mo 1.80 12.61 19.68; Mo 2.73 7.22 19.69; Mo 4.59 11.33 19.72; Mo 1.00 3.02 19.76; Mo 4.27 14.05 19.77; Mo 3.33 4.25 19.82; Mo 2.16 9.82 19.85; Mo 5.12 8.62 19.91"}}, "polarised_downwards": {"outcome": "It stays polar, with 77% of the bulk's polarisation across its middle.", "between_the_outermost_cation_planes_A": 17.33, "barriers_at_the_bottom_and_top_eV": {"HSE06's edges on r²SCAN+rVV10's line-up": {"for_electrons": [1.96, 3.11], "for_holes": [3.8, 2.66]}, "r²SCAN+rVV10": {"for_electrons": [1.54, 2.68], "for_holes": [3.07, 1.92]}, "PBEsol": {"for_electrons": [1.29, 2.4], "for_holes": [2.75, 1.64]}, "LDA": {"for_electrons": [1.24, 2.32], "for_holes": [2.75, 1.66]}, "RPBE": {"for_electrons": [1.36, 2.48], "for_holes": [2.8, 1.67]}, "TASK": {"for_electrons": [1.85, 3.05], "for_holes": [3.48, 2.28]}, "PBEsol_on_a_finer_k-mesh": {"for_electrons": [1.3, 2.39], "for_holes": [2.74, 1.64]}}, "upward_field_in_the_film_MV_per_cm": {"r²SCAN+rVV10": 6.6, "PBEsol": 6.4, "LDA": 6.3, "RPBE": 6.5, "TASK": 6.9}, "r²SCAN+rVV10_in_the_middle": {"upward_polarisation_of_its_structure_at_no_field_uC_per_cm2": -42.1, "upward_displacement_field_uC_per_cm2": -39.1, "strain_across_the_film_percent": 0.3}, "r²SCAN+rVV10_cation_planes_from_the_bottom": {"height_A": [0.0, 2.49, 5.02, 7.56, 10.09, 12.63, 15.16, 17.33], "cations'_offset_above_their_layer's_anions_A": [null, -0.23, -0.24, -0.24, -0.23, -0.23, -0.22, null], "that_offset_in_the_bulk_A": [-0.29, -0.29, -0.29, -0.29, -0.29, -0.29, -0.29, -0.29], "states_at_the_Fermi_level_per_eV_and_cation": [0.19, 0.008, 0.0006, 4.6e-05, 3.1e-05, 0.00039, 0.0051, 0.013], "nearest_phase_of_each_pair_of_neighbouring_layers": ["polar downwards", "polar downwards", "polar downwards", "polar downwards", "polar downwards", "polar downwards", "polar downwards, but distorted"], "cations'_mean_Bader_charge_e": [2.29, 2.66, 2.67, 2.67, 2.67, 2.67, 2.66, 2.28]}, "r²SCAN+rVV10_interfaces": {"bottom": {"outermost_cations_to_the_electrode's_first_plane_A": 2.59, "that_plane's_buckling_A": 0.39, "outermost_non-metals'_heights_beyond_those_cations_A": {"O": [0.3, 0.32, 0.53, 0.88, 0.92, 1.26]}, "contacts_from_the_film_to_the_electrode": [{"pair": "O–Mo", "per_nm2": 12.6, "shortest_and_mean_A": [2.08, 2.18]}, {"pair": "Zr–Mo", "per_nm2": 13.9, "shortest_and_mean_A": [2.8, 3.19]}, {"pair": "Hf–Mo", "per_nm2": 13.9, "shortest_and_mean_A": [2.83, 3.29]}], "the_film_is_reconstructed_here": "Its atoms under the outermost cations lie up to 1.0 Å from the bulk's sites.", "Bader_charge_of_the_electrode's_nearer_half_e_per_nm2": 0.71, "outermost_non-metals'_mean_Bader_charges_e": {"O": -1.26}, "search": "PET-MAD relaxed 192 structures, and DFT tried 4. In J/m² over the chosen one they had 0.17, 0.00, 0.04, 0.03 in r²SCAN+rVV10, roughly, and -0.03, 0.00, 0.01, 0.01 on PET-MAD."}, "top": {"outermost_cations_to_the_electrode's_first_plane_A": 2.82, "that_plane's_buckling_A": 0.16, "outermost_non-metals'_heights_beyond_those_cations_A": {"O": [1.43, 1.5, 1.57]}, "contacts_from_the_film_to_the_electrode": [{"pair": "O–Mo", "per_nm2": 11.4, "shortest_and_mean_A": [2.06, 2.14]}, {"pair": "Al–Mo", "per_nm2": 10.1, "shortest_and_mean_A": [2.76, 3.04]}], "the_film_is_reconstructed_here": "Its atoms under the outermost cations lie up to 0.7 Å from the bulk's sites.", "Bader_charge_of_the_electrode's_nearer_half_e_per_nm2": 2.24, "outermost_non-metals'_mean_Bader_charges_e": {"O": -1.3}, "search": "PET-MAD relaxed 192 structures, and DFT tried 4. In J/m² over the chosen one they had 0.01, 0.00, 0.10, 0.07 in r²SCAN+rVV10, roughly, and -0.02, 0.00, 0.05, 0.05 on PET-MAD."}}, "r²SCAN+rVV10_structure": {"formula": "O93Al6Hf21Zr21Mo55", "cell_A": [[5.245, 0.0, 0.0], [0.005, 15.105, 0.0], [1.111, -0.168, 31.389]], "only_these_atoms_are_printed": "those from 0.7 Å inside the outermost cations' planes to 3.7 Å outside", "atoms_x_y_z_A": "Mo 5.09 2.11 -2.75; Mo 2.65 0.66 -2.72; Mo 1.15 8.93 -2.63; Mo 0.81 11.69 -2.62; Mo 2.12 3.39 -2.61; Mo 3.84 7.52 -2.60; Mo 1.48 6.19 -2.60; Mo 3.71 10.28 -2.59; Mo 4.48 4.89 -2.53; Mo 3.07 12.90 -2.43; Mo 0.39 14.51 -2.36; O 4.14 0.93 -1.26; O 3.54 3.63 -0.92; O 3.75 8.84 -0.88; O 1.11 8.97 -0.53; O 3.17 13.21 -0.32; O 0.60 14.34 -0.30; Zr 2.43 5.20 -0.12; Zr 2.44 10.35 -0.10; Hf 5.13 7.49 -0.08; Hf 5.08 12.51 -0.01; Zr 2.51 15.08 0.08; Hf 5.02 2.59 0.23; O 1.70 14.09 16.68; O 4.40 3.43 16.80; O 1.86 3.84 16.88; O 4.46 13.66 16.93; Al 0.18 0.05 17.01; O 4.75 8.53 17.02; Al 2.83 2.38 17.07; O 2.12 9.00 17.08; Al 2.87 12.94 17.19; Al 0.34 4.59 17.46; Al 0.61 9.77 17.62; Al 3.25 7.77 17.62; O 0.25 0.47 18.76; O 2.72 1.95 18.83; O 2.46 12.82 18.90; Mo 5.11 7.40 20.07; Mo 3.83 0.55 20.10; Mo 2.75 6.08 20.10; Mo 1.17 14.12 20.11; Mo 0.96 1.90 20.11; Mo 2.25 8.76 20.15; Mo 1.68 11.40 20.17; Mo 3.33 3.41 20.17; Mo 4.15 12.90 20.18; Mo 4.66 10.12 20.21; Mo 0.35 4.69 20.22"}}, "run_times": ["r²SCAN+rVV10 relaxation of the film's bulk crystal in VASP (12 atoms): 974 s on 32 vCPUs (AMD EPYC).", "r²SCAN+rVV10, PBEsol, LDA, RPBE, TASK band edges of the film's bulk crystal in VASP (12 atoms): 110 s on 32 vCPUs (AMD EPYC).", "HSE06 band edges of the film's bulk crystal in VASP (12 atoms): 2,856 s on 32 vCPUs (AMD EPYC).", "r²SCAN+rVV10 Berry phases and PBEsol optical permittivity of the film's bulk crystal in VASP (12 atoms): 1,084 s on 32 vCPUs (AMD EPYC).", "r²SCAN+rVV10 relaxation of an electrode's bulk crystal in VASP (2 atoms): 164 s on 16 vCPUs (AMD EPYC).", "search for an interface's structure with the learned potential PET-MAD, 4 runs (124 to 127 atoms): 768 to 1,125 s each on 32 vCPUs (AMD EPYC).", "first relaxation of a capacitor with the learned potential PET-MAD, 18 runs (160 to 199 atoms): 14 to 30 s each on 8 vCPUs (AMD EPYC, Intel Xeon).", "r²SCAN+rVV10 relaxation of a capacitor in VASP, with steps from PET-MAD, 18 runs (160 to 199 atoms): 1,056 to 5,889 s each on 32 vCPUs (AMD EPYC, Intel Xeon).", "r²SCAN+rVV10 single point of a capacitor in VASP, with Bader charges by critic2, 3 runs (196 to 199 atoms): 1,688 to 2,531 s each on 32 vCPUs (AMD EPYC, Intel Xeon).", "PBEsol, LDA, RPBE single points of a capacitor in VASP, 3 runs (196 to 199 atoms): 1,722 to 2,089 s each on 32 vCPUs (AMD EPYC).", "PBEsol single point of a capacitor in VASP, 3 runs (196 to 199 atoms): 687 to 1,791 s each on 32 vCPUs (AMD EPYC).", "r²SCAN+rVV10 single point of a capacitor with spin in VASP, 3 runs (196 to 199 atoms): 3,003 to 4,545 s each on 32 vCPUs (AMD EPYC).", "TASK single point of a capacitor in VASP, 3 runs (196 to 199 atoms): 1,957 to 3,344 s each on 32 vCPUs (AMD EPYC).", "r²SCAN+rVV10 band edges and Berry phase of a crystal that repeats the film's middle in VASP, 3 runs (12 atoms): 83 to 126 s each on 32 vCPUs (AMD EPYC)."]}